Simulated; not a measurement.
{"formula": "Ni3V2O8", "space_group": "Cmce", "property": "the thermal expansion, the Grüneisen parameter, and the volume and bulk modulus when warm", "method": {"name": "quasi-harmonic phonons, starting from the crystal as relaxed in r²SCAN+U (U = 2.4 eV on Ni and 1 eV on V)", "program": "The DFT code; the learned potential PET-OMat", "settings": {"functional": "PBEsol", "axes": false}, "run_in": "PBEsol", "by_quantity": ["bulk modulus: PBEsol, Reuss's bound at 300 K, on the crystal relaxed again in that", "Grüneisen parameter: PBEsol, quasi-harmonic to first order, at 300 K, on the crystal relaxed again in that", "heat capacity: PBEsol, quasi-harmonic to first order, at constant pressure, with the electrons' part, if any, at 300 K, on the crystal relaxed again in that", "linear thermal expansion: PBEsol, quasi-harmonic to first order, at 300 K, on the crystal relaxed again in that; a mean over directions", "mean linear thermal expansion: PBEsol, quasi-harmonic to first order, on the crystal relaxed again in that; a mean over directions"], "in_general": "Phonons at a few wavevectors are calculated with the crystal pulled and pushed, after relaxing it in the chosen functional. Grüneisen's relation gives the expansion, at the volume of 0 K. Further anharmonicity and magnetic disorder are left out. For 50 simple crystals at 300 K, PBEsol and r²SCAN were typically 5–10% off measurement, and one time in ten a quarter off (Adachi, 2009; Corruccini and Gniewek, 1961; others). The DFT code gives the forces and stresses. Our own scripts take the compliance and the phonons by finite differences, and sum over the modes. Learned potentials, on structures that they relaxed, usually guide the choice of wavevectors and swelling.", "caveats": ["Learned potentials only chose its wavevectors and screened its stability.", "This first-order formula was chosen here over the full quasi-harmonic one because it matched measured expansions better, and this crystal may have been among those compared."]}, "structure": {"cell": {"a": 5.92, "b": 11.402, "c": 8.238}, "sites": [["Ni", "4a", 0, 0, 0], ["Ni", "8e", 0.25, 0.1304, 0.25], ["V", "8f", 0, 0.124, 0.6188], ["O", "8f", 0, -0.0004, 0.2459], ["O", "8f", 0, 0.2489, 0.2298], ["O", "16g", 0.2338, 0.1187, 0.4992]], "relaxed_in": "r²SCAN+U (U = 2.4 eV on Ni and 1 eV on V)", "starting_structure": "a measured one from the Crystallography Open Database"}, "values": {"mean_linear_thermal_expansion_at_300_K_by_PBEsol_in_10⁻⁶/K": 7.0, "mean_linear_thermal_expansion_from_300_to_1000_K_by_PBEsol_in_10⁻⁶/K": 8.5, "mean_Grüneisen_parameter_at_300_K_by_PBEsol": 1.01, "thermal_pressure_coefficient_at_300_K_by_PBEsol_in_MPa/K": 3.06, "Reuss_bulk_modulus_at_300_K_by_PBEsol_in_GPa": "143.7 (and 148.8 at 0 K without vibrations)", "heat_capacity_at_constant_pressure_at_300_K_by_PBEsol_in_J/(K·mol_of_atoms)": 19.0, "volume_at_300_K_with_vibrations_by_PBEsol_in_Å³_per_atom": "10.38 (and 10.27 without them)", "mean_linear_thermal_expansion_at_300_K_in_the_full_quasi-harmonic_approximation_by_PBEsol_in_10⁻⁶/K": 7.2, "share_of_the_positive_part_of_the_expansion_at_300_K_that_modes_with_a_negative_Grüneisen_parameter_cancel_by_PBEsol_in_%": 1}, "notes_on_the_results": {"notes": ["Thermal expansion, quasi-harmonic to first order, in the DFT code with PBEsol, after relaxing the crystal again in that method, to 10.27 Å³ per atom. Its largest moment there is 1.43 μB, where r²SCAN+U gave 1.68. The phonons are frozen waves at one special wavevector, in a supercell of 52 atoms, with the crystal pulled and pushed by up to 0.8%. The wavevectors were chosen by the learned potential PET-OMat, which gives 8.5 × 10⁻⁶/K for the mean coefficient, on a structure that the potential relaxed and DFT didn't. In our tests on smaller cells such a set typically missed a denser one's mean coefficient by 1%, and one time in ten by 4%.", "At 300 K the mean linear coefficient is 7.0 × 10⁻⁶/K. The mean coefficient is 2.2 at 100 K, 5.4 at 200 K, 7.8 at 400 K, 8.3 at 500 K, 8.7 at 700 K, 9.0 at 1000 K and 9.1 at 1300 K, and averages 8.5 from 300 to 1000 K. The modes and the stiffness are kept as at 0 K, so a real crystal's coefficient usually rises further when hot.", "At 300 K the coefficient is the mean Grüneisen parameter, 1.01, times the heat capacity, 3.03 J/(K cm³), over three times the bulk modulus, 145.2 GPa by Reuss's bound, all at the volume that zero-point motion gives at 0 K. The first two multiply to the thermal pressure coefficient, by which the pressure rises at fixed volume: 3.06 MPa/K. The full quasi-harmonic approximation, which lets the crystal soften as it swells and here, as a simplification, takes each frequency as a straight line in the strain, gives 7.2 × 10⁻⁶/K, and in insulators tends to overshoot.", "The lowest third of the modes, at 178 cm⁻¹ on average and with 48% of their kinetic energy on Ni, have a Grüneisen parameter of 0.75, and add 2.2 × 10⁻⁶/K to the mean coefficient. For the middle third (329 cm⁻¹, 74% on O) those are 1.29 and 3.2, and for the highest (615 cm⁻¹, 82% on O) 1.04 and 1.6. In our test, a finer set of wavevectors typically moved such a parameter by under 0.1, but by up to 0.4, and a frequency by up to 6%. Modes with a negative Grüneisen parameter cancel under 1% of what the rest adds.", "Zero-point motion changes the static crystal's volume by +0.74%, and warming to 300 K by a further +0.33%, which makes 10.38 Å³ per atom. That takes the bulk modulus from the static crystal's 148.8 GPa to 143.7. The heat capacity at 300 K is 18.9 J/(K·mol of atoms) at constant volume, and 19.0 at constant pressure.", "The calculated modes' frequencies follow, in cm⁻¹ at the volume of 0 K, with each one's Grüneisen parameter under an even pressure in brackets. At the zone-boundary point q = (1, 0, 0) ≡ (0, 1, 0): 86 (−0.22), 87 (−0.15), 111 (1.47), 121 (0.05), 134 (0.32), 136 (0.17), 143 (1.21), 156 (0.77), 160 (0.92), 166 (−0.22), 168 (0.86), 169 (0.31), 179 (0.44), 179 (0.95), 188 (0.73), 188 (1.65), 190 (1.50), 201 (1.13), 202 (0.34), 207 (1.36), 223 (0.36), 238 (1.02), 245 (1.48), 253 (0.28), 253 (2.10), 253 (0.94), 258 (0.94), 258 (1.42), 259 (1.55), 266 (1.43), 273 (1.01), 273 (1.30), 292 (1.83), 306 (1.50), 311 (1.28), 312 (0.52), 323 (1.40), 327 (1.39), 331 (0.83), 336 (1.20), 344 (1.08), 350 (1.80), 353 (1.95), 355 (0.84), 355 (0.74), 356 (2.07), 366 (1.02), 374 (1.97), 388 (1.87), 390 (1.29), 394 (0.91), 395 (0.46), 398 (1.16), 407 (1.41), 408 (1.59), 420 (1.27), 428 (1.13), 439 (1.12), 439 (1.05), 440 (1.10), 455 (1.29), 461 (1.08), 607 (1.35), 619 (1.30), 632 (1.25), 654 (1.16), 739 (0.67), 740 (0.80), 742 (0.78), 744 (0.78), 754 (0.85), 760 (0.59), 763 (0.53), 768 (0.52), 770 (0.52), 782 (0.47), 782 (0.58), 830 (0.62). Here q is in the reciprocal axes of the conventional cell. After ≡ comes the shortest equivalent wavevector.", "In DFT the crystal is stable at the wavevectors that were calculated, near the volume that zero-point motion gives it, and hasn't been tested elsewhere. It is stable throughout the zone in the learned potential PET-OMat, on a structure that the potential relaxed and DFT didn't. Left out are defects, melting and other changes of phase, and any anharmonicity beyond the modes' shift with strain. The spins keep their order at 0 K, so what its loss does to the volume, which makes Invar and other magnets shrink, is left out too."], "on_the_method": {"caveats": ["The wavevectors were chosen by the learned potential PET-OMat, which gives 8.5 × 10⁻⁶/K for the mean coefficient, on a structure that the potential relaxed and DFT didn't. In our tests on smaller cells such a set typically missed a denser one's mean coefficient by 1%, and one time in ten by 4%.", "For the middle third (329 cm⁻¹, 74% on O) those are 1.29 and 3.2, and for the highest (615 cm⁻¹, 82% on O) 1.04 and 1.6. In our test, a finer set of wavevectors typically moved such a parameter by under 0.1, but by up to 0.4, and a frequency by up to 6%."]}}, "run_times": {"this_calculation": ["PBEsol single point (26 atoms, 45 k-points, spin-polarised): 16 s on 4 vCPUs (AMD EPYC).", "PBEsol single point, 92 runs (spin-polarised): from 14 s (26 atoms, 245 k-points) to 5.4 min (52 atoms, 96 k-points) on 16 vCPUs, summing to 2.1 h.", "PBEsol relaxation (26 atoms, 72 k-points, spin-polarised, 6 steps): 22 s on 16 vCPUs (AMD EPYC).", "The learned potential PET-OMat, relaxation, and quasi-harmonic phonons in supercells (26-atom unit cell): 4.0 min on 4 vCPUs (AMD EPYC).", "Together these used 34 vCPU-hours."]}}